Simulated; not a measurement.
{"series": "Zn on Ba's site in different crystals", "what_changes": "the host, in order of its band gap", "about": "These values are gathered from the members' own records, and the series may have further members that aren't given here. A pair of members is compared in the methods that have both. The methods disagree on it if two put it in opposite orders, each by more than any stated margin, and it's otherwise too close to tell if one is within that margin. Signs are counted likewise. A percentage is null where the mean size is within the margin. Agreement between methods doesn't show that they're right.", "quantities": [{"quantity": "the donor level, at which it stops being positive, in eV below the conduction-band bottom", "methods_and_checks": ["Each member is one guest atom in a supercell at one k-point, corrected for the cell's size, and usually by a larger cell in r²SCAN, which in narrow gaps has four. With VASP its structures were searched for in PBEsol and relaxed in r²SCAN, with rVV10 where that is named. The hybrids HSE06 and DD-RSH-CAM, in our DFT code, start mainly from those and from each other's, and r²SCAN's levels are set against HSE06's band edges, so the three aren't independent. Spin–orbit coupling is left out. Where an element has several sites, members may be on different ones. A value that isn't settled is left out, and the members' own records have further doubts. On 104 measured levels r²SCAN was 14% of the gap off on average, which passed our mark. It missed on 3d metals on a site and in Ge. On 105 measured levels HSE06 was 13% of the gap off on average, which passed our mark. It missed on 3d metals on a site, on interstitials and in Ge. On 98 measured levels DD-RSH-CAM was 16% of the gap off on average, which passed our mark. It missed on 3d metals on a site, on interstitials, in Ge, on single acceptors, on interstitial hydrogen and on 3d metals. The tests of the method as it's run here weren't blind: the calculation, and our rules for which values count, were refined after results on those cases had been seen, though nothing was fitted to them. In earlier blind tests against measurement, all three passed our mark on hydrogen and missed it on single donors, and r²SCAN passed it on 3d metals and missed it on single acceptors. A level in the gap is never negative, so the tally of signs says nothing here."], "members": [{"member": "BaTiO3 (P4mm)", "note": "It is (+2/0) in HSE06. It is (+3/0) in DD-RSH-CAM. It rests on a trapped carrier's orbital in r²SCAN. The host is probably unstable at 0 K.", "r²SCAN": 2.73, "HSE06": 2.74, "DD-RSH-CAM": 3.14}, {"member": "BaTiO3 (R3m)", "note": "It is (+2/0) in r²SCAN and HSE06. It isn't settled in DD-RSH-CAM.", "r²SCAN": 3.16, "HSE06": 3.17}], "agreement": {"margin": 0.05, "all methods": {"on_each_member's_sign": {"agree": 2, "disagree": 0}, "on_each_pair's_order": {"agree": 1, "disagree": 0}}, "HSE06 against r²SCAN": {"on_each_member's_sign": {"agree": 2, "disagree": 0}, "on_each_pair's_order": {"agree": 1, "disagree": 0}, "mean_difference": 0.01, "mean_absolute_difference_as_percent_of_the_mean_size": 0.3, "mean_absolute_difference_in_changes_between_members_as_percent_of_their_mean_size": 0.0}}}, {"quantity": "formation energy from the elements at 0 K, with the Fermi level in mid-gap, in eV", "methods_and_checks": ["The guest comes from its element at 0 K, and any atom that it replaces returns to its own, so no compound limits their chemical potentials. The Fermi level is in the middle of HSE06's gap, and each method has its own lowest charge there. The elements have r²SCAN's structures and magnetic orders in each method, but for weak moments and moves worth under 0.05 eV, and any change that r²SCAN found in a larger supercell is added in each. Unless it's noted otherwise, the r²SCAN and rev-vdW-DF2 values are VASP's, shifted by our DFT code's difference from it on single points in r²SCAN. The HSE06 value comes from the same code and supercells as its levels, with no dispersion forces. The rev-vdW-DF2 value comes from single points in VASP on r²SCAN's structures and spins, at each charge within 0.5 eV of the lowest in r²SCAN. HSE06's and rev-vdW-DF2's formation energies haven't been checked against measurements."], "members": [{"member": "BaTiO3 (P4mm)", "note": "The host is probably unstable at 0 K.", "r²SCAN": 5.14, "HSE06": 4.69, "rev-vdW-DF2": 5.28}, {"member": "BaTiO3 (R3m)", "r²SCAN": 5.49, "HSE06": 5.14, "rev-vdW-DF2": 5.59}], "agreement": {"margin": 0.1, "all methods": {"on_each_member's_sign": {"agree": 2, "disagree": 0}, "on_each_pair's_order": {"agree": 1, "disagree": 0}}, "HSE06 against r²SCAN": {"on_each_member's_sign": {"agree": 2, "disagree": 0}, "on_each_pair's_order": {"agree": 1, "disagree": 0}, "mean_difference": -0.4, "mean_absolute_difference_as_percent_of_the_mean_size": 7.5, "mean_absolute_difference_in_changes_between_members_as_percent_of_their_mean_size": 28.6}, "rev-vdW-DF2 against r²SCAN": {"on_each_member's_sign": {"agree": 2, "disagree": 0}, "on_each_pair's_order": {"agree": 1, "disagree": 0}, "mean_difference": 0.12, "mean_absolute_difference_as_percent_of_the_mean_size": 2.3, "mean_absolute_difference_in_changes_between_members_as_percent_of_their_mean_size": 11.4}}}]}